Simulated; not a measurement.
{"material": "amorphous Si₀.₉Pr₀.₁O₁.₉₅ on GaN", "family": "amorphous insulators on GaN and silicon carbide", "design": {"channel": "GaN", "host": "Si", "guest": "Pr", "share": 0.1, "nitrogen": 0}, "what": "one cell of amorphous Si₀.₉Pr₀.₁O₁.₉₅", "formula": "Pr4O76Si35", "method": "Quenched from the melt with the learned potential PET-MAD, which also gave the vibrations, and relaxed with its cell in r²SCAN (our DFT code). The gap with vibrations is from one snapshot, so its difference from the gap at rest is noisy. A gap is at Γ. It passes over one filled level for every 20 anions, and up to as many empty ones that are spread over fewer than ten atoms. The optical permittivity is from r²SCAN in VASP.", "check_against_measurements": {"summary": "Barriers for holes were compared with 18 photoemission values from three groups, mostly of simple oxides on GaN. A change of insulator within one group's values was 0.63 eV off, against 1.03 eV for predicting no change, but among the metal oxides alone it was hardly better than predicting no change. Barriers for electrons failed the same check (1.6 eV off, no better than no change), and oxynitrides, the interface's own dipole and the other properties are unchecked.", "properties": {"barrier for holes": {"bar": "missed, with an error in a change of 0.63 eV, where 0.5 was allowed and predicting no change gives 1.03", "least_change_taken_as_resolved": "0.65 eV"}}, "failed": {"barrier for electrons": "an error in a change of 1.63 eV, against a bar of 0.50 and 1.60 for predicting no change"}}, "known_limit": "Against 12 measured cases on GaN and SiC, ten of this method's conduction edges were within about 0.8 eV, as often high as low. MgO's was about 3 eV too low, and that of an oxide of Al and Ti 1.5 eV too high. So a change in the barrier for electrons between insulators was no better than predicting none. Where our DFT code holds a lanthanide's 4f shell in the core, it uses pslibrary's PAW files with an added f projector. That projector was set by agreement with VASP, so a repeat in VASP isn't wholly independent.", "caveats": ["The learned potential treated Pr as La. DFT has Pr with its 4f shell in the core, so the edges leave out any 4f levels.", "By our own rule, a cell is partly crystallised if its cations' strongest Bragg peak is over half a perfect crystal's. Glassy ones have 0.15 to 0.4 of it, and some lie between.", "The hybrid's gaps of these glasses can miss those of real films by about 2 eV either way. Silica's is 9.9 eV against a measured 8.9 (Afanas'ev and Stesmans, 2000), and MgO's barriers on GaN are 2.3 eV for holes and 0.1 for electrons, against a measured 1.2 and 2.8 (Supardan and colleagues, 2019)."], "quench_ps": 14.1, "partly_crystallised": false, "density_g_cm3": 2.48, "optical_permittivity_zz": 2.205, "gap_ev": {"r2scan": 5.339, "hse06": 6.377, "dielectric_dependent_pbe0": 9.15, "dielectric_dependent_pbe0_with_vibrations": 9.093}, "cations": {"Pr": {"anions_around": 6.5, "median_bond_angstrom": 2.56}, "Si": {"anions_around": 4.0, "median_bond_angstrom": 1.625}}, "largest_force_left_ev_angstrom": 0.043, "structure_from_learned_potential": {"lattice_angstrom": [[12.322, 0.0, 0.0], [0.0, 12.322, 0.0], [0.0, 0.0, 12.322]], "sites_fractional": [["O", 0.1964, 0.938, 0.752], ["Pr", 0.0263, 0.8691, 0.0111], ["O", 0.8849, 0.1502, 0.7787], ["O", 0.8441, 0.5097, 0.7077], ["Si", 0.6692, 0.3593, 0.4453], ["O", 0.9718, 0.1729, 0.9906], ["Si", 0.0924, 0.1417, 0.9304], ["O", 0.8197, 0.8026, 0.674], ["Si", 0.3452, 0.4756, 0.907], ["O", 0.7203, 0.4341, 0.5404], ["O", 0.4644, 0.4288, 0.8696], ["Si", 0.6907, 0.4276, 0.2664], ["O", 0.3948, 0.2159, 0.2671], ["Si", 0.6383, 0.7708, 0.036], ["O", 0.8074, 0.2892, 0.9161], ["O", 0.7402, 0.7122, 0.0935], ["Si", 0.469, 0.6695, 0.9041], ["Si", 0.449, 0.0866, 0.74], ["O", 0.4676, 0.1527, 0.6258], ["Si", 0.1718, 0.3549, 0.0229], ["O", 0.1168, 0.2523, 0.5074], ["O", 0.3266, 0.0978, 0.7925], ["O", 0.2022, 0.1493, 0.3414], ["O", 0.7778, 0.308, 0.6998], ["O", 0.5728, 0.8604, 0.1063], ["Si", 0.7712, 0.7671, 0.552], ["O", 0.5295, 0.1412, 0.8312], ["O", 0.2232, 0.1124, 0.6142], ["Si", 0.9942, 0.7367, 0.4846], ["O", 0.7566, 0.0711, 0.3891], ["O", 0.6385, 0.4557, 0.7372], ["Si", 0.9698, 0.8024, 0.2504], ["O", 0.5189, 0.6162, 0.7907], ["O", 0.0166, 0.8007, 0.3743], ["O", 0.9117, 0.3563, 0.0953], ["O", 0.0318, 0.2687, 0.312], ["O", 0.2899, 0.4085, 0.0029], ["Si", 0.7447, 0.0106, 0.5013], ["Si", 0.4618, 0.9374, 0.1063], ["O", 0.0469, 0.4863, 0.6428], ["O", 0.2299, 0.3597, 0.3215], ["Si", 0.8146, 0.6335, 0.1697], ["Si", 0.9856, 0.4661, 0.106], ["O", 0.2711, 0.4773, 0.7975], ["Pr", 0.8847, 0.0906, 0.2695], ["Si", 0.2943, 0.2448, 0.3467], ["O", 0.8273, 0.0538, 0.595], ["O", 0.3666, 0.5997, 0.9459], ["O", 0.5952, 0.4344, 0.361], ["O", 0.107, 0.1283, 0.7986], ["O", 0.862, 0.9402, 0.9712], ["Si", 0.6524, 0.2379, 0.129], ["O", 0.8716, 0.7112, 0.2559], ["O", 0.0026, 0.0846, 0.4078], ["Si", 0.8514, 0.0392, 0.7211], ["Si", 0.3039, 0.4435, 0.6729], ["O", 0.6742, 0.0473, 0.968], ["O", 0.0133, 0.8161, 0.5886], ["O", 0.7475, 0.9812, 0.7854], ["O", 0.6269, 0.0387, 0.5567], ["Si", 0.7482, 0.9528, 0.9173], ["Si", 0.1308, 0.5808, 0.6045], ["O", 0.4691, 0.0251, 0.0019], ["Si", 0.1162, 0.3532, 0.254], ["Si", 0.5592, 0.1088, 0.9538], ["O", 0.7427, 0.542, 0.2323], ["O", 0.7807, 0.1975, 0.1072], ["O", 0.0161, 0.5671, 0.8356], ["O", 0.0806, 0.4518, 0.015], ["O", 0.1601, 0.2545, 0.9426], ["O", 0.081, 0.6377, 0.4976], ["O", 0.1547, 0.7395, 0.9118], ["O", 0.9642, 0.3571, 0.793], ["Si", 0.8722, 0.2533, 0.0246], ["Si", 0.4898, 0.1233, 0.2795], ["O", 0.7596, 0.8811, 0.4852], ["O", 0.1576, 0.3007, 0.1408], ["O", 0.2616, 0.3209, 0.659], ["O", 0.926, 0.9215, 0.2146], ["O", 0.4956, 0.1005, 0.4081], ["Si", 0.0856, 0.1806, 0.4001], ["O", 0.6121, 0.2539, 0.4978], ["Si", 0.86, 0.2758, 0.7956], ["Pr", 0.593, 0.824, 0.7278], ["O", 0.1473, 0.6667, 0.7035], ["Si", 0.9687, 0.4814, 0.7475], ["O", 0.3293, 0.2499, 0.474], ["Si", 0.2059, 0.0652, 0.736], ["O", 0.1325, 0.0291, 0.9837], ["O", 0.0474, 0.4621, 0.2242], ["O", 0.4353, 0.4577, 0.6619], ["O", 0.8672, 0.6956, 0.4954], ["Si", 0.9465, 0.8355, 0.6987], ["O", 0.6793, 0.8356, 0.9235], ["O", 0.6538, 0.7228, 0.5822], ["Si", 0.5164, 0.4861, 0.7617], ["O", 0.3544, 0.8728, 0.0814], ["O", 0.7618, 0.3433, 0.3466], ["O", 0.6557, 0.3662, 0.1557], ["O", 0.2473, 0.5231, 0.585], ["Si", 0.0848, 0.6818, 0.819], ["O", 0.053, 0.7686, 0.1566], ["O", 0.4465, 0.7891, 0.861], ["Pr", 0.2959, 0.8948, 0.9025], ["O", 0.6044, 0.1713, 0.2317], ["O", 0.4649, 0.0123, 0.2154], ["Si", 0.7456, 0.4313, 0.668], ["O", 0.9839, 0.7687, 0.8046], ["O", 0.5617, 0.6718, 0.9967], ["O", 0.4754, 0.9601, 0.7274], ["Si", 0.2342, 0.2337, 0.5658], ["O", 0.9536, 0.96, 0.7365], ["O", 0.9061, 0.5698, 0.0958], ["Si", 0.5483, 0.1393, 0.522], ["O", 0.5749, 0.2178, 0.0258]]}, "structure_after_r2scan": {"lattice_angstrom": [[12.282, -0.125, 0.354], [-0.125, 12.142, -0.027], [0.354, -0.027, 12.416]], "sites_fractional": [["O", 0.1977, 0.9349, 0.7566], ["Pr", 0.0253, 0.8686, 0.0044], ["O", 0.8822, 0.1527, 0.783], ["O", 0.8468, 0.5126, 0.7045], ["Si", 0.681, 0.3473, 0.4477], ["O", 0.9694, 0.1686, 0.9987], ["Si", 0.0907, 0.1397, 0.9351], ["O", 0.8289, 0.7968, 0.6733], ["Si", 0.3416, 0.4784, 0.9016], ["O", 0.7443, 0.415, 0.5381], ["O", 0.4604, 0.4306, 0.859], ["Si", 0.688, 0.4244, 0.2729], ["O", 0.3924, 0.2092, 0.2722], ["Si", 0.637, 0.7658, 0.0342], ["O", 0.8121, 0.293, 0.9282], ["O", 0.7362, 0.7098, 0.0929], ["Si", 0.4723, 0.67, 0.9041], ["Si", 0.4483, 0.0909, 0.7482], ["O", 0.4705, 0.149, 0.6304], ["Si", 0.1684, 0.3555, 0.0245], ["O", 0.1068, 0.2452, 0.517], ["O", 0.3217, 0.1035, 0.7974], ["O", 0.1958, 0.1457, 0.3482], ["O", 0.7723, 0.31, 0.7182], ["O", 0.5666, 0.8549, 0.1045], ["Si", 0.782, 0.766, 0.5528], ["O", 0.5263, 0.1476, 0.8377], ["O", 0.2224, 0.1122, 0.6196], ["Si", 0.0036, 0.7352, 0.4744], ["O", 0.7554, 0.0692, 0.3863], ["O", 0.6362, 0.4631, 0.7184], ["Si", 0.9701, 0.8009, 0.2425], ["O", 0.5201, 0.6219, 0.7852], ["O", 0.0226, 0.7947, 0.3602], ["O", 0.9107, 0.3515, 0.1084], ["O", 0.0287, 0.2653, 0.321], ["O", 0.2879, 0.4093, 0.0002], ["Si", 0.7484, 0.0118, 0.5002], ["Si", 0.4549, 0.931, 0.1084], ["O", 0.0511, 0.4925, 0.6381], ["O", 0.2267, 0.3582, 0.319], ["Si", 0.8071, 0.6366, 0.1733], ["Si", 0.9835, 0.466, 0.1155], ["O", 0.2689, 0.4834, 0.7957], ["Pr", 0.8905, 0.0942, 0.2668], ["Si", 0.2886, 0.2438, 0.3494], ["O", 0.8136, 0.076, 0.5944], ["O", 0.3639, 0.6028, 0.9438], ["O", 0.6, 0.4249, 0.3786], ["O", 0.1015, 0.1242, 0.8046], ["O", 0.8651, 0.945, 0.9602], ["Si", 0.6485, 0.2334, 0.1358], ["O", 0.8592, 0.721, 0.2557], ["O", 0.9911, 0.0792, 0.4127], ["Si", 0.8499, 0.048, 0.7122], ["Si", 0.302, 0.4481, 0.6703], ["O", 0.675, 0.049, 0.9601], ["O", 0.0225, 0.8186, 0.575], ["O", 0.7498, 0.977, 0.7797], ["O", 0.6215, 0.02, 0.5515], ["Si", 0.7514, 0.9525, 0.912], ["Si", 0.1383, 0.5874, 0.5962], ["O", 0.4683, 0.0234, 0.0065], ["Si", 0.113, 0.352, 0.2571], ["Si", 0.5597, 0.1103, 0.9558], ["O", 0.7315, 0.5454, 0.2395], ["O", 0.7765, 0.1913, 0.1134], ["O", 0.014, 0.5794, 0.8289], ["O", 0.0785, 0.453, 0.0195], ["O", 0.1579, 0.2553, 0.9428], ["O", 0.0937, 0.6399, 0.4884], ["O", 0.1559, 0.7471, 0.9037], ["O", 0.9642, 0.364, 0.7919], ["Si", 0.8713, 0.2518, 0.0326], ["Si", 0.4824, 0.1134, 0.286], ["O", 0.7843, 0.8848, 0.4909], ["O", 0.1521, 0.299, 0.1417], ["O", 0.2516, 0.3253, 0.6599], ["O", 0.9382, 0.925, 0.2071], ["O", 0.4879, 0.0931, 0.4143], ["Si", 0.0774, 0.1758, 0.4088], ["O", 0.6224, 0.2386, 0.4989], ["Si", 0.8595, 0.2803, 0.8038], ["Pr", 0.6001, 0.8297, 0.7296], ["O", 0.1535, 0.6764, 0.6927], ["Si", 0.9696, 0.489, 0.7442], ["O", 0.3205, 0.2543, 0.4741], ["Si", 0.2042, 0.0635, 0.7407], ["O", 0.1348, 0.0292, 0.9877], ["O", 0.0446, 0.4614, 0.23], ["O", 0.4345, 0.4612, 0.6553], ["O", 0.8763, 0.6906, 0.4928], ["Si", 0.9542, 0.8425, 0.6865], ["O", 0.6835, 0.8322, 0.922], ["O", 0.6603, 0.7268, 0.5828], ["Si", 0.5147, 0.491, 0.7508], ["O", 0.3473, 0.8677, 0.0807], ["O", 0.7667, 0.338, 0.3382], ["O", 0.6503, 0.3632, 0.1648], ["O", 0.2543, 0.5272, 0.5802], ["Si", 0.089, 0.6941, 0.8092], ["O", 0.0453, 0.7565, 0.1436], ["O", 0.4578, 0.7939, 0.8694], ["Pr", 0.3086, 0.9043, 0.9001], ["O", 0.5992, 0.1618, 0.2363], ["O", 0.4552, 0.0021, 0.2208], ["Si", 0.7517, 0.4287, 0.6663], ["O", 0.9937, 0.7861, 0.7948], ["O", 0.5638, 0.6634, 0.9923], ["O", 0.4692, 0.9615, 0.7444], ["Si", 0.2252, 0.2344, 0.5698], ["O", 0.9553, 0.9728, 0.7067], ["O", 0.9019, 0.567, 0.1053], ["Si", 0.5487, 0.1266, 0.5225], ["O", 0.5762, 0.217, 0.0324]]}, "run_times": ["r²SCAN and HSE06 on the channel's crystal in our DFT code (4 atoms): 11 s on 16 vCPUs (Intel Xeon).", "melt, quench and vibrations of the glass with PET-MAD, 6 runs (115 atoms): 2,128 to 2,393 s each on 4 vCPUs (AMD EPYC).", "r²SCAN relaxation of the glass in our DFT code, 6 runs (115 atoms): 228 to 1,319 s each on 16 vCPUs (Intel Xeon).", "levels of the glass in our DFT code, once with HSE06 and twice with dielectric-dependent PBE0, 6 runs (115 atoms): 410 to 557 s each on 16 vCPUs (Intel Xeon).", "melt and quench of the insulator on the channel with PET-MAD, 10 runs (295 atoms): 1,626 to 1,943 s each on 16 vCPUs (AMD EPYC, Intel Xeon).", "r²SCAN relaxation of the stack in our DFT code, 10 runs (385 atoms): 667 to 1,728 s each on 16 vCPUs (Intel Xeon)."]}